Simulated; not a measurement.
{"subject": "Diffusion of one Sb adatom at an A step (with a square microfacet) of Os(0001)", "series": ["Adatoms at an A step (with a square microfacet) of Os(0001), in which the adatom changes", "Sb adatoms at an A step (with a square microfacet) of metals' close-packed faces, in which the substrate's metal changes"], "substrate": "The cell has Os₁₀₈ and one adatom, in 8.19 × 19.40 Å at 90°, and is 24.6 Å high. It was cut from the hcp crystal (a = 2.731 Å in r²SCAN+rVV10, and r²SCAN+rVV10's c/a of 1.578), with close-packed rows along x, and its lowest 54 atoms are held. The slab is the vicinal (1 0 -1 8) face, whose straight steps have no kinks and lie only four or five rows apart. The clean slab was relaxed in each semilocal method, also from one random shake, which found nothing lower by over 0.02 eV. No other reconstruction was tried, whatever the real face does.", "method": {"r²SCAN+rVV10": "Plane-wave PAW in the DFT code, with a cutoff of 570 eV (the middle of a smooth one), 4 × 2 k-points shifted off Γ, Gaussian smearing of 0.15 eV extrapolated to zero, and a dipole correction. Sites and saddles were run without spin, unless a test of each found a lower magnetic state. Each site and saddle is converged to 0.03 eV/Å on DFT's own forces, and each saddle's DFT curvature along its path is negative or nearly zero, unless a doubt says otherwise. Forces had an SCF tolerance of 1e-6 eV an atom, which is looser than the default. Each energy had the default, and the program's search for lower electronic states.", "PBEsol": "Converged in the same way at its own lattice constant (-0.1%), with a cutoff of 420 eV. Its points began at r²SCAN+rVV10's, and it had no search of its own for other sites or paths.", "RPBE": "Converged in the same way at its own lattice constant (+1.2%), with a cutoff of 420 eV. Its points began at r²SCAN+rVV10's, and it had no search of its own for other sites or paths.", "search": "The learned potential PET-MAD-S v1.6.0 and then PET-OMat-S v1.0.0, corrected to this case's 33 r²SCAN+rVV10 points, proposed the structures. From 18 unlike places it found 7 sites and traced 4 paths between sites, and 6 exchanges with one surface atom, of which DFT followed the lowest if it came within about 0.6 eV of the hops. Every energy here is DFT's, but which sites a saddle joins, and the stability of each point in other directions, rest on that corrected potential. An exchange that DFT didn't follow can still end far below the adatom's lowest site.", "left_out": "The energies have no zero-point or thermal part, and no spin–orbit coupling. The cell is neutral, and the surface has no defects but those named."}, "known_errors": ["Against 5 measured barriers along steps, r²SCAN+rVV10's median error is 35% (0.27 eV), and against 10 measured Ehrlich–Schwoebel barriers it is 0.15 eV (120% of their mean size), with 0.68 eV the worst. PBEsol's are 39% and 136%, and RPBE's 30% and 98%. Always guessing the median measured value would err by 18% and 0.05 eV (44%), so both miss our marks. It was noticed afterwards that one measured descent probably counts from a trap at the step's brink. Counted so, r²SCAN+rVV10's median error falls to 0.10 eV (85%), which still misses. Real steps have kinks, at which descent can be easier. On flat faces, mostly of metals, r²SCAN+rVV10's barriers have a median error of 26% against 87 measurements, which misses our mark of 20%.", "Against 26 measured adsorption energies of metal atoms, nearly all on metals, r²SCAN+rVV10's median error is 26% (0.53 eV; always guessing the measured median gives 15%), and it binds too strongly in 21. That misses our mark of 10%.", "A harder search from other starts, begun on another potential, was made for 7 random cases of this sort (1 slower one had not ended, and may do worse). It changed none of 27 barriers by over 0.03 eV, and 1 more had a value in only one of the searches. Rearranged structures are only met by chance, and it met one over 0.1 eV below the usual search's lowest in none of those cases.", "In 4 random cases at steps, one more layer with a finer k-mesh and more vacuum changed barriers by a mean of 0.02 eV (4% of their mean size) and at most 0.05 eV, and adsorption energies by a mean of 0.01 eV (1% or less of their mean size) and at most 0.01 eV. It changed one case's Ehrlich–Schwoebel barriers by more, from +0.09 to -0.06 eV by a hop, and from -0.07 to -0.16 by exchange. Wider terraces weren't tried. "], "meanings": "An adsorption energy is from the clean slab and the free atom, and is negative where the atom binds. The terrace's hop runs along the step, between the first and second rows behind the edge's own. A barrier for descending counts from the lowest site at the brink, or from the terrace's if the brink has none. An Ehrlich–Schwoebel barrier is the descent's saddle less that of the terrace's hop. In an exchange the adatom takes the place of an atom of the edge, and pushes it out to the step's foot. Exchange on the terrace and along the foot isn't covered, though on some (100) faces it is the terrace's easier move.", "energies_eV": {"barrier for hopping on the terrace": {"r²SCAN+rVV10": 0.252, "PBEsol": 0.226, "RPBE": 0.214}, "barrier for hopping along the step's foot": {"r²SCAN+rVV10": 0.735, "PBEsol": 0.715, "RPBE": 0.659}, "barrier for descending by a hop": {"r²SCAN+rVV10": 0.192, "PBEsol": 0.207, "RPBE": 0.133}, "adsorption energy at the step's foot": {"r²SCAN+rVV10": -5.862, "PBEsol": -6.029, "RPBE": -4.885}}, "agreement_between_methods": ["The barrier for hopping along the step's foot spans 0.076 eV among these 3 methods, or 11% of their mean size.", "The adsorption energy at the step's foot spans 1.144 eV among these 3 methods, or 20% of their mean size.", "They agree on the sign of each energy that more than one of them gives."], "rates_per_second": {"about": "At 25, 100, 250 and 400 °C, for crossing one copy of that saddle from the site that its barrier counts from, by transition-state theory with no tunnelling or recrossing. Every method takes r²SCAN+rVV10's prefactors, which treat the adatom alone, on a held slab, as a quantum harmonic oscillator. The prefactors haven't been checked against measurements, and an error of 0.1 eV in a barrier changes a rate 49-fold at 25 °C and 5.6-fold at 400 °C.", "hopping on the terrace": {"prefactor": "2.0e12, 2.0e12, 2.0e12, 2.0e12 (from vibrations of 2.4, 2.6 and 5.4 THz at the site, and 3.1 and 5.5 THz across the saddle)", "r²SCAN+rVV10": "1.1e8, 7.7e8, 7.3e9, 2.5e10", "PBEsol": "3.0e8, 1.7e9, 1.3e10, 4.0e10", "RPBE": "4.7e8, 2.5e9, 1.7e10, 4.9e10", "fastest_over_slowest": "4.4, 3.3, 2.3, 1.9"}, "hopping along the step's foot": {"prefactor": "3.4e12, 3.4e12, 3.4e12, 3.4e12 (from vibrations of 2.7, 3.2 and 4.5 THz at the site, and 2.4 and 4.9 THz across the saddle)", "r²SCAN+rVV10": "1.3e0, 4.0e2, 2.8e5, 1.1e7", "PBEsol": "2.8e0, 7.4e2, 4.3e5, 1.5e7", "RPBE": "2.4e1, 4.2e3, 1.5e6, 3.9e7", "fastest_over_slowest": "19, 11, 5.4, 3.7"}, "descending by a hop": {"prefactor": "1.7e12, 1.7e12, 1.7e12, 1.7e12 (from vibrations of 2.2, 2.3 and 5.4 THz at the site, and 2.8 and 5.6 THz across the saddle)", "note": "The barrier is under 3 kT from 250 °C in RPBE. The motion is then no longer by separate hops, and the rate is only a scale.", "r²SCAN+rVV10": "9.6e8, 4.3e9, 2.4e10, 6.2e10", "PBEsol": "5.3e8, 2.7e9, 1.7e10, 4.8e10", "RPBE": "9.5e9, 2.7e10, 8.8e10, 1.7e11", "fastest_over_slowest": "18, 10, 5.2, 3.6"}}, "sites_and_saddles_in_r²SCAN+rVV10": {"terrace site": {"nearest_neighbours_A": "2 Os at 2.67, 1 Os at 2.68", "distance_beyond_the_edge's_row_A": -2.99, "height_over_the_edge's_row_A": 2.16, "most_displaced_atom_of_the_slab": "Os, by 0.10 Å", "adatom's_Bader_charge_e": 0.29, "adatom's_Hirshfeld_moment_muB": 0.0, "cell's_moment_muB": 1.22, "change_in_the_work_function_eV": -0.14, "atoms_around_the_adatom_A": "Sb 0.00 0.00 0.00; Os -1.43 1.27 -1.87; Os 1.43 1.27 -1.87; Os 0.00 -1.17 -2.41; Os 0.00 3.50 -1.46; Os 2.75 -1.11 -2.44; Os -2.75 -1.11 -2.44"}, "saddle on the terrace": {"energy_over_the_terrace_site_eV": 0.252, "nearest_neighbours_A": "1 Os at 2.60, 1 Os at 2.62", "distance_beyond_the_edge's_row_A": -3.44, "height_over_the_edge's_row_A": 2.22, "most_displaced_atom_of_the_slab": "Os, by 0.08 Å", "adatom's_Bader_charge_e": 0.29, "adatom's_Hirshfeld_moment_muB": 0.01, "cell's_moment_muB": 1.34, "change_in_the_work_function_eV": -0.14, "adatom's_rough_share_of_the_motion_along_the_path": 0.97, "atoms_around_the_adatom_A": "Sb 0.00 0.00 0.00; Os -0.73 -0.71 -2.39; Os 0.70 1.73 -1.83; Os 2.01 -0.65 -2.37; Os -2.07 1.69 -1.84; Os 0.65 -2.95 -2.92; Os -0.72 3.90 -1.41; Os 3.41 1.69 -1.87"}, "site at the brink": {"energy_over_the_terrace_site_eV": -0.053, "nearest_neighbours_A": "2 Os at 2.68, 1 Os at 2.69", "distance_beyond_the_edge's_row_A": -0.61, "height_over_the_edge's_row_A": 2.18, "most_displaced_atom_of_the_slab": "Os, by 0.09 Å", "adatom's_Bader_charge_e": 0.21, "adatom's_Hirshfeld_moment_muB": 0.0, "change_in_the_work_function_eV": -0.03, "atoms_around_the_adatom_A": "Sb 0.00 0.00 0.00; Os 1.41 1.16 -1.97; Os -1.41 1.16 -1.97; Os 0.00 -1.12 -2.44; Os 2.75 -1.08 -2.47; Os -2.75 -1.08 -2.47"}, "saddle of the descent by a hop": {"energy_over_the_terrace_site_eV": 0.138, "nearest_neighbours_A": "2 Os at 2.59", "distance_beyond_the_edge's_row_A": 0.37, "height_over_the_edge's_row_A": 2.2, "most_displaced_atom_of_the_slab": "Os, by 0.05 Å", "adatom's_Bader_charge_e": 0.2, "adatom's_Hirshfeld_moment_muB": 0.0, "change_in_the_work_function_eV": -0.06, "adatom's_rough_share_of_the_motion_along_the_path": 0.96, "atoms_around_the_adatom_A": "Sb 0.00 0.00 0.00; Os 1.39 0.13 -2.18; Os -1.39 0.13 -2.18; Os 0.00 -2.05 -2.70; Os 2.74 -2.04 -2.71; Os -2.74 -2.04 -2.71; Os 0.00 -0.05 -4.37"}, "site at the step's foot": {"nearest_neighbours_A": "4 Os at 2.79, 1 Os at 2.86", "distance_beyond_the_edge's_row_A": 2.41, "height_over_the_edge's_row_A": 0.25, "most_displaced_atom_of_the_slab": "Os, by 0.05 Å", "adatom's_Bader_charge_e": 0.24, "adatom's_Hirshfeld_moment_muB": 0.0, "change_in_the_work_function_eV": -0.03, "atoms_around_the_adatom_A": "Sb 0.00 0.00 0.00; Os 1.38 -2.30 -0.76; Os -1.38 -2.30 -0.76; Os 1.40 -0.14 -2.41; Os -1.40 -0.14 -2.41; Os 0.00 2.15 -1.89; Os 0.00 -2.47 -2.92; Os 2.76 2.15 -1.95; Os -2.76 2.15 -1.95"}, "saddle along the step's foot": {"energy_over_the_terrace_site_eV": -0.529, "nearest_neighbours_A": "1 Os at 2.63, 1 Os at 2.79, 1 Os at 2.88, 1 Os at 2.99", "distance_beyond_the_edge's_row_A": 2.91, "height_over_the_edge's_row_A": 0.19, "most_displaced_atom_of_the_slab": "Os, by 0.10 Å", "adatom's_Bader_charge_e": 0.26, "adatom's_Hirshfeld_moment_muB": 0.0, "change_in_the_work_function_eV": -0.03, "adatom's_rough_share_of_the_motion_along_the_path": 0.97, "atoms_around_the_adatom_A": "Sb 0.00 0.00 0.00; Os 0.24 -0.66 -2.54; Os -1.16 1.62 -1.96; Os 0.22 -2.75 -0.81; Os 1.58 1.61 -1.96; Os -2.53 -0.64 -2.45; Os -2.53 -2.80 -0.82; Os 2.97 -0.64 -2.46; Os 2.96 -2.80 -0.82"}}, "clean_surface": {"work_function_eV": {"r²SCAN+rVV10": 5.12, "PBEsol": 5.11, "RPBE": 4.85}}, "free_atom": {"moment_muB": {"r²SCAN+rVV10": 3.0, "PBEsol": 3.0, "RPBE": 3.0}}, "run_times": ["r²SCAN+rVV10 relaxation of a bulk metal in the DFT code (2 atoms): 18 s on 8 vCPUs (AMD EPYC).", "r²SCAN+rVV10 relaxation of a clean slab (108 atoms): 120 s on one H100.", "search for sites and paths on the learned potential PET-MAD-S v1.6.0 (109 atoms): 460 s on 8 vCPUs (AMD EPYC).", "r²SCAN+rVV10 single points that steer the search in the DFT code, 3 runs (109 atoms): 15 to 24 s each on one H100.", "search for sites and paths on the learned potential PET-OMat-S v1.0.0, corrected to the DFT points so far, 4 runs (109 atoms): 93 to 539 s each on 8 vCPUs (AMD EPYC, Intel Xeon).", "r²SCAN+rVV10 points that settle a minimum, and its search for lower states, in the DFT code, 5 runs (109 atoms): 106 to 210 s each on one H100.", "r²SCAN+rVV10 points that settle a saddle, and its search for lower states, in the DFT code, 3 runs (109 atoms): 103 to 233 s each on one H100.", "r²SCAN+rVV10 single point of a clean slab, with the search for lower states, in the DFT code (108 atoms): 113 s on one H100.", "r²SCAN+rVV10 states of a free atom in the DFT code (1 atoms): 58 s on 8 vCPUs (AMD EPYC).", "r²SCAN+rVV10 single points for the adatom's vibrations in the DFT code, 6 runs (109 atoms): 34 to 91 s each on one H100.", "PBEsol relaxation of a bulk metal in the DFT code (2 atoms): 9 s on 8 vCPUs (AMD EPYC).", "PBEsol relaxation of a clean slab, 2 runs (108 atoms): 11 to 28 s each on one H100.", "PBEsol single point of a clean slab, with the search for lower states, in the DFT code (108 atoms): 26 s on one H100.", "PBEsol states of a free atom in the DFT code (1 atoms): 12 s on 8 vCPUs (AMD EPYC).", "PBEsol points that settle a minimum, and its search for lower states, in the DFT code, 3 runs (109 atoms): 32 to 35 s each on one H100.", "PBEsol points that settle a saddle, and its search for lower states, in the DFT code, 3 runs (109 atoms): 34 to 60 s each on one H100.", "RPBE relaxation of a bulk metal in the DFT code (2 atoms): 9 s on 8 vCPUs (AMD EPYC).", "RPBE relaxation of a clean slab, 2 runs (108 atoms): 13 to 44 s each on one H100.", "RPBE single point of a clean slab, with the search for lower states, in the DFT code (108 atoms): 28 s on one H100.", "RPBE states of a free atom in the DFT code (1 atoms): 14 s on 8 vCPUs (AMD EPYC).", "RPBE points that settle a minimum, and its search for lower states, in the DFT code, 3 runs (109 atoms): 33 to 36 s each on one H100.", "RPBE points that settle a saddle, and its search for lower states, in the DFT code, 3 runs (109 atoms): 37 to 39 s each on one H100."]}